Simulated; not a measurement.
{"formula": "RbAgCrO4", "space_group": "P31c", "property": "orbital make-up of the electronic states", "method": {"name": "r²SCAN, with Löwdin's projections of the states", "program": "our DFT code", "known_error": "In our tests on 61 crystals, our DFT code and VASP agreed within 0.05 eV on a centre and 1 point on a share nine times in ten, but another choice of orbitals often changes a share by 10 to 60% of itself, and typically moves a centre by 0.1 eV, or by 0.3 for an early metal's d and 0.7 for a metal's p."}, "notes": ["Our DFT code projects the states on free atoms' orbitals, made orthogonal by Löwdin's method, and our own script averages over energy, so counts and shares are approximate.", "A shell's centre is the mean energy of the middle 80% of its filled states, over all its element's atoms, and its marks are the means around their 10% and 90% points. Its count includes its share of the bonds, so a formally empty shell has one too.", "What a shell has below the lowest energy that is counted, as in the 2s bands of N, O and F, is left out, so its count can be short.", "Energies are from the valence-band top, and states are counted down to −12 eV, or −17 for Rb 4p. A shell may have gaps between its marks, so its centre is a mean and needn't be a level. Weight in a distant band can pull a mark far out, and the centre too.", "The shares of the highest filled and the lowest empty state are means over any states that are degenerate with them. Those within 0.3 eV can differ, since a flatter band nearby can outweigh that state.", "The rest of the states lies in shells that aren't named, such as most elements' outer s, or in no orbital, as between the atoms. Most metals' empty p shells aren't projected on, so their neighbours' counts and shares take in part of that weight.", "These states are calculated without spin–orbit coupling, which would split Rb 4p.", "The remaining notes are on the crystal's structure and ground state.", "The gap in r²SCAN is typically 20 to 30% too narrow, by our tests."], "structure": {"cell": {"a": 5.648, "c": 9.281}, "sites": [["Rb", "2a", 0, 0, 0], ["Ag", "2b", "1/3", "2/3", 0.2273], ["Cr", "2b", "1/3", "2/3", 0.7997], ["O", "2b", "1/3", "2/3", 0.9759], ["O", "6c", 0.0806, 0.3712, 0.7418]], "relaxed_in": "r²SCAN", "starting_structure": "a calculated one, made by putting other elements into a structure from the Materials Project or the Crystallography Open Database and relaxing it with the learned potential PET-OMat"}, "values": {"filled_shells": {"Rb 4p": {"electrons_per_atom": 6.0, "centre_eV": -9.15, "lower_mark_eV": -9.2, "upper_mark_eV": -9.1}, "Ag 4d": {"electrons_per_atom": 9.8, "centre_eV": -1.49, "lower_mark_eV": -3.7, "upper_mark_eV": -0.3}, "Cr 3d": {"electrons_per_atom": 3.9, "centre_eV": -4.29, "lower_mark_eV": -4.8, "upper_mark_eV": -2.2}, "O 2p": {"electrons_per_atom": 4.8, "centre_eV": -2.82, "lower_mark_eV": -4.7, "upper_mark_eV": -0.6}}, "shares_within_0.3_eV_of_the_valence_band_top_percent": {"Ag 4d": 51, "O 2p": 45, "Cr 3d": 1, "the rest": 2}, "shares_within_0.3_eV_of_the_conduction_band_bottom_percent": {"Cr 3d": 52, "O 2p": 37, "Ag 4d": 1, "the rest": 10}, "shares_of_the_highest_filled_state_percent": {"Ag 4d": 51, "O 2p": 46, "Cr 3d": 1, "the rest": 2}, "shares_of_the_lowest_empty_state_percent": {"Cr 3d": 52, "O 2p": 33, "Ag 4d": 1, "the rest": 14}}, "ground_state": {"method": "r²SCAN", "program": "our DFT code", "energy_above_hull_meV_per_atom": 24, "magnetic_order": "none"}, "notes_on_the_results": {"notes": ["The highest energy at which Rb 4p holds most of the states is −9.01 eV, and the next band begins 4.05 eV above that."]}, "run_times": {"this_property": ["Our DFT code, r²SCAN single point with density of states (14 atoms, 75 k-points, 864-point k-mesh for the density of states): 32 s on 16 vCPUs (Intel Xeon)."]}}